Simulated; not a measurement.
{"formula": "WFeGe", "space_group": "F-43m", "property": "spin–orbit splittings at the band edges", "method": {"name": "r²SCAN with spin–orbit coupling", "program": "dft", "known_error": "In our tests on 11 semiconductors with no atom heavier than tellurium, r²SCAN's split-off energies were typically 5% under the measured ones (in Carrier and Wei, arXiv:cond-mat/0403409), while its gaps are usually too narrow, and its spin splittings have had only one test against measurement (Sakano et al., arXiv:1205.3005)."}, "notes": ["The bands, and so the gap, were made self-consistent with spin–orbit coupling, with no atom moved.", "Coordinates of k are in the reciprocal axes of the conventional cell.", "The remaining notes are on the crystal's structure and ground state.", "r²SCAN puts the magnetic metals Cr, Fe and Co too low in energy beside many of their compounds, so one that has been made can seem unstable, most of all where that element is among its competing phases.", "In an intermetallic compound, boride, carbide or silicide of a transition metal, the gap in r²SCAN can be too wide as well as too narrow."], "caution": "Some of these results are doubtful; see the notes after them.", "values": {"r²SCAN_gap_without_the_coupling_eV": 0.36, "r²SCAN_gap_with_the_coupling_eV": 0.37, "valence_top_at": "near k = (0.49, 0.49, 0.49)", "conduction_bottom_at": "X", "valence_spin_splitting_meV": 12, "valence_spin_splitting_coefficient_α_eV_Å": 0.22, "conduction_spin_splitting_meV": 0, "conduction_spin_splitting_coefficient_α_eV_Å": 0.17}, "structure": {"cell": {"a": 5.589}, "sites": [["W", "4a", 0, 0, 0], ["Fe", "4c", 0.25, 0.25, 0.25], ["Ge", "4b", 0.5, 0.5, 0.5]], "relaxed_in": "r²SCAN", "starting_structure": "a calculated one from the Open Quantum Materials Database"}, "ground_state": {"method": "r²SCAN", "program": "dft", "energy_above_hull_meV_per_atom": 75, "magnetic_order": "none"}, "notes_on_the_results": {"notes": ["r²SCAN's gap with the coupling, 0.37 eV, is well under HSE06's with spin–orbit coupling, 0.81, which can make the spin splittings many times too large.", "Without the coupling, neither edge is a threefold level that lies clear of the other bands, so no split-off energy is given.", "Spins at the valence edge: the band's two branches lie 12 meV apart. The edge lies 0.027 Å⁻¹ from L, where time reversal makes them meet, and 2.2 meV higher than the band there. Near L they part by 2αk, with a linear coefficient α of 0.22 eV Å along [1 1 1] and next to nothing across it. The two branches carry next to no spin.", "Spins at the conduction edge: the band's two branches lie within 1 meV of each other. Near X they part by 2αk, with a linear coefficient α of 0.17 eV Å across [1 0 0] and next to nothing along it. The spins turn the opposite way to k as k goes round the point, in Dresselhaus's pattern. Their component along any one axis makes up at most 50% of their squared length, with each direction of k weighted by its splitting squared. The points that are equivalent to it, or nearly, have other axes, and over them all the share is 33%. Rashba's pattern makes up 0% of the spins' squared length, with the same weights."]}, "run_times": {"this_property": ["r²SCAN+SOC single point with band energies (3 atoms, 7×7×7 k-mesh, with a search for the band edges over many further k-points): 9 s on 4 vCPUs (AMD EPYC)."]}}